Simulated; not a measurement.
{"formula": "YScIn2", "space_group": "P4/mmm", "property": "a calculation that gave no result", "of": {"calculation": "magnetocrystalline anisotropy", "settings": {"functional": "r2SCAN", "self-consistent": false}}, "method": {"name": "magnetocrystalline anisotropy, for the crystal as relaxed in r²SCAN", "program": "dft"}, "notes": ["The remaining notes are on the crystal's structure and ground state.", "r²SCAN can give a metal moments that are too large, or that the real one lacks, and can choose the wrong order."], "structure": {"cell": {"a": 4.695, "c": 4.425}, "sites": [["Y", "1a", 0, 0, 0], ["Sc", "1c", 0.5, 0.5, 0], ["In", "2e", 0, 0.5, 0.5]], "relaxed_in": "r²SCAN", "starting_structure": "a calculated one from the Alexandria database"}, "ground_state": {"method": "r²SCAN", "program": "dft", "energy_above_hull_meV_per_atom": 20, "magnetic_order": "antiferromagnetic"}, "notes_on_the_results": {"notes": ["The anisotropy is not settled, since the spins' response to spin–orbit coupling could not be solved."]}, "run_times": {"this_calculation": ["r²SCAN single point with force-theorem magnetic anisotropy, stopped by an error (8 atoms, 216 k-points, spin-polarised): 21 s on 16 vCPUs (Intel Xeon)."]}}